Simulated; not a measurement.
{"material": "amorphous Ta₇₃Si₂₇ oxide", "nominal_atomic_percent": {"O": 70.28, "Si": 8.02, "Ta": 21.69}, "how_its_cells_were_made": "The learned potential PET-MAD-S 1.6 cooled 6 melts of about 101 atoms (starting temperature 4300 to 4500 K) at 96 to 99 K/ps, with its pressure corrected to DFT's, to 45% of their starting temperature, and then to 300 K in a few ps. VASP, in r²SCAN+rVV10 without spin, then relaxed each glass's atoms and volume at 0 K. Springs kept the hot anions from pairing. So fast a quench leaves more disorder than a real glass has, and the composition may really crystallise or unmix.", "cell": "Number 5 of 6. One cell's values scatter about the glass's.", "atoms_in_the_cell": {"O": 71, "Si": 8, "Ta": 22}, "structure": {"method": "A learned potential's quench, last relaxed in r²SCAN+rVV10 by our DFT code.", "cubic_cell_side_angstrom": 11.471, "positions_angstrom": {"O": [[2.7, 8.15, 4.3], [2.96, 8.44, 8.62], [6.61, 10.84, 11.2], [8.78, 5.58, 2.38], [7.14, 9.83, 7.24], [9.14, 8.58, 6.19], [10.75, 6.01, 0.95], [5.03, 8.19, 6.94], [11.36, 11.02, 11.23], [5.58, 9.75, 4.69], [5.85, 1.78, 11.3], [9.93, 0.19, 1.9], [0.91, 2.1, 10.24], [11.23, 3.67, 8.43], [8.15, 6.45, 11.1], [2.96, 10.08, 6.41], [5.64, 3.34, 1.88], [11.41, 7.52, 10.03], [3.43, 3.91, 5.42], [2.15, 6.75, 1.47], [1.84, 5.72, 4.26], [4.59, 10.66, 8.28], [2.83, 11.07, 10.28], [6.66, 3.03, 6.45], [0.45, 9.89, 3.47], [9.86, 10.79, 5.08], [10.68, 3.39, 0.44], [2.94, 2.23, 3.35], [7.12, 9.43, 1.92], [9.77, 9.07, 2.77], [2.94, 10.9, 3.69], [0.41, 8.73, 0.64], [0.42, 8.84, 5.71], [9.35, 9.35, 11.46], [0.78, 0.36, 5.57], [6.75, 4.81, 3.85], [8.92, 3.11, 2.16], [7.31, 7.46, 4.0], [7.39, 8.68, 9.56], [9.14, 6.94, 8.52], [7.78, 1.5, 4.5], [10.48, 1.61, 3.96], [9.76, 9.78, 8.76], [4.78, 6.69, 9.7], [7.14, 5.37, 9.18], [9.96, 6.98, 4.42], [5.19, 5.43, 7.39], [4.2, 5.18, 3.1], [11.46, 5.11, 6.27], [5.15, 4.39, 10.93], [1.46, 11.34, 1.57], [1.25, 5.2, 10.63], [10.14, 1.71, 6.5], [2.79, 1.7, 0.65], [4.61, 7.78, 2.71], [2.59, 6.03, 7.16], [0.86, 9.91, 9.03], [5.97, 7.92, 0.11], [9.74, 4.83, 10.22], [8.81, 4.15, 7.71], [7.34, 0.85, 1.84], [5.97, 0.5, 6.21], [4.82, 0.1, 1.66], [7.6, 5.99, 6.13], [6.11, 5.82, 1.43], [3.22, 1.37, 5.81], [1.15, 2.89, 6.33], [5.27, 2.23, 4.4], [1.92, 0.65, 7.9], [7.55, 3.88, 0.08], [9.34, 4.25, 5.06]], "Si": [[1.75, 1.37, 6.48], [10.63, 0.71, 5.29], [3.73, 2.49, 4.76], [6.16, 0.51, 0.8], [6.01, 3.31, 0.3], [6.48, 1.8, 5.4], [8.66, 5.87, 9.61], [5.72, 4.78, 2.63]], "Ta": [[9.19, 4.57, 0.86], [3.12, 0.69, 2.29], [8.51, 8.69, 7.96], [10.29, 8.87, 4.7], [8.84, 1.46, 2.89], [6.12, 6.1, 10.98], [5.45, 10.19, 6.64], [1.58, 0.62, 11.17], [8.48, 5.76, 4.27], [10.99, 10.12, 1.8], [7.4, 9.17, 11.41], [4.09, 7.0, 7.98], [1.94, 9.73, 4.85], [0.67, 6.79, 0.18], [6.16, 8.65, 3.3], [1.82, 4.86, 5.93], [6.91, 4.73, 7.23], [10.99, 9.38, 10.19], [3.06, 6.67, 3.08], [0.06, 3.8, 10.24], [2.7, 10.35, 8.44], [10.28, 3.63, 6.69]]}}, "density": {"method": "The volume that VASP's r²SCAN+rVV10 gave after the learned potential's quench.", "known_error": "It was 4% from the measured density (root mean square) in 45 oxide glasses and dense films.", "g_per_cm3": 5.88}, "thermal_conductivity": {"method": "Calculated by the harmonic theory of Allen and Feldman, in r²SCAN+rVV10 without spin, by our plane-wave PAW DFT code. That relaxed the cell's atoms again at its volume, to 0.003 eV/Å, and found its force constants by perturbation theory, at 500 eV and Γ. They were interpolated to 4×4×4 wavevectors, with the long-ranged forces of the Born charges. A mode's diffusivity sums its couplings to the others by the heat flux, and we gave that sum's delta function a Gaussian's standard deviation of 1.2 meV, which is four spacings of the lower half of the modes. The modes have Bose–Einstein statistics, and the structure is frozen at every temperature. Anharmonicity, the long free paths of sound waves, any electrons' heat and a film's interfaces are left out.", "known_error": "It usually reads low, and it failed its check on films. For about 55 bulk oxide glasses at room temperature, it gave a median 0.8 of the measured value, and 0.65 to 1.1 for eight in ten. About a quarter of those were measured as diffusivities, which we multiplied by our own heat capacities. For 19 oxide and nitride films the median was 0.8 too, but that range was 0.5 to 1.6, and it predicted the changes between one laboratory's films no better than assuming none. In–Zn and In–Ga–Zn oxides read 0.45 to 0.75, and no oxide of Hf or Zr could be checked. Other temperatures are nearly unchecked, and the cold values can be much lower still, as Si₃N₄'s was at 100 K.", "at_300_k_w_per_m_k": 0.588, "along_x_y_and_z_at_300_k_w_per_m_k": [0.564, 0.61, 0.591], "by_temperature_w_per_m_k": {"100 K": 0.326, "150 K": 0.426, "200 K": 0.496, "250 K": 0.548, "300 K": 0.588, "400 K": 0.644, "500 K": 0.679, "600 K": 0.702}}, "dielectric_response": {"method": "Perturbation theory in r²SCAN+rVV10 by our DFT code, on a shifted 2×2×2 mesh, with the ions' part from the harmonic modes at Γ. One soft mode can dominate that part in a cell.", "known_error": "These weren't themselves checked against measurements. In 356 oxide cells both constants were a median 2% above those of a method in VASP, whose static constant erred by about 25% against measured oxides. That one was 1.6 to 1.8 times too high for five of nine films with much La or Zr, and only 0.4 to 0.6 of the four highest measured constants, those of Nb₂O₅, SrTa₂O₆, LaLuO₃ and a bismuth borate.", "electronic_dielectric_constant": 3.56, "static_dielectric_constant": 13.5, "mean_born_charges_e": {"O": -2.28, "Si": 3.77, "Ta": 5.99}}, "run_times": ["r²SCAN+rVV10 relaxation, perturbation theory with a field and Allen–Feldman sums in our DFT code (101 atoms): 594 s on 16 vCPUs (AMD EPYC)."]}